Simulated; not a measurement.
{"formula": "HgCdTeSe", "space_group": "R3m", "property": "point defect", "of": {"defect": "V on Cd's site"}, "method": {"name": "HSE06 supercell at one k-point, with the atoms held where r²SCAN+rVV10 left them after a search in PBEsol, and corrected for its size", "program": "VASP 6.6.1, with our DFT code for the band gap and the permittivities, and pydefect 0.10.1 for the correction", "known_error": "Twelve levels of V to Ni in five semiconductors, none an oxide or halide, lay 0.2 eV too near the valence band on average and up to 0.75; those tests had no host whose gap r²SCAN closes."}, "notes": ["Where V has a partly filled d or f shell, its levels are less sure, since its structures and spins come from semilocal functionals, and a hybrid too can misplace such a shell.", "Only the nearest neighbours are listed, so longer bonds may be left out."], "caution": "Some of these results are doubtful; see the notes after them.", "structure": {"cell": {"a": 4.474, "c": 21.856}, "sites": [["Hg", "3a", 0, 0, 0], ["Cd", "3a", 0, 0, 0.4892], ["Te", "3a", 0, 0, 0.6189], ["Se", "3a", 0, 0, 0.122]], "relaxed_in": "r²SCAN+rVV10", "starting_structure": "a calculated one from the Alexandria database"}, "values": {"host_band_gap_eV": 0.4, "stable_charges": [1, 0], "transition_levels": [{"charges": "+1/0", "above_valence_band_eV": 0.25, "below_conduction_band_eV": 0.15}]}, "ground_state": {"method": "r²SCAN+rVV10", "program": "our DFT code", "energy_above_hull_meV_per_atom": 41, "magnetic_order": "none"}, "notes_on_the_results": {"notes": ["Charges from +3 to −1 were calculated, in a supercell of 48 atoms whose images lie 11.8 Å apart. There, at one mean-value k-point, away from Γ, VASP relaxed 28 defect structures with PBEsol, and then, with r²SCAN+rVV10, the best at each charge that the defect held. A relaxation stops, often at its first step in the second functional, once it is predicted to gain under 4 meV more in the first or 8 meV in the second, and that gain is counted. One that runs out of steps may have up to 50 meV left. The size correction (after Kumagai and Oba) uses a static permittivity of 13.4 to 15.1 by axis, from our DFT code's perturbation theory with r²SCAN. That functional gives this crystal next to no gap, so the permittivity is a rough one, from a coarse k-mesh that avoids the points of high symmetry.", "VASP then ran HSE06 on three of the defect's structures and on the perfect cell, with the atoms held. Those are the states that were stable in r²SCAN or might become so, with any other spin that lay lowest in PBEsol but that neither of the two could hold, and the hybrid hasn't tested any other charge. The valence-band top is the perfect cell's highest level, moved by r²SCAN's step from its k-point to the true top, and the gap of 0.4 eV is HSE06's by our DFT code. Spin–orbit coupling is left out, and may narrow that gap by up to a few tenths of an eV.", "As the Fermi level rises through the gap, the defect's charge goes from +1 to 0. (+1/0) lies 0.25 eV above the valence-band top and 0.15 eV below the conduction-band bottom. No negative state was found to be stable in the gap.", "Counting from the valence-band top, the study from r²SCAN+rVV10's energies, in the same gap, has (+1/0) at 0.36 eV.", "At a charge of +1, with two unpaired electrons and 90% of the atoms' spin on one V, it has 3 Se at 2.50 Å and 1 Te at 2.67 Å, where Cd had 3 Se at 2.69 Å and 1 Te at 2.83 Å. At a charge of 0, with three unpaired electrons and 92% of the atoms' spin on one V, it has 3 Se at 2.55 Å and 1 Te at 2.73 Å, where Cd had 3 Se at 2.69 Å and 1 Te at 2.83 Å.", "In HSE06 some of the charge is in a band at a charge of −1, so that state is left out.", "In r²SCAN+rVV10 the crystal's bands meet or nearly do, so its step to the valence-band top is rough.", "The remaining notes are on the crystal's structure and ground state.", "The ground state's bands, in r²SCAN+rVV10, touch or overlap only slightly, and that functional can close a real gap."]}, "run_times": {"this_property": ["Our DFT code, r²SCAN single point, 2 runs (4 atoms): 7 s (108 k-points) and 29 s (1,728 k-points) on 4 vCPUs (AMD EPYC).", "Our DFT code, r²SCAN single point with band energies, 2 runs (4 atoms, 392 k-points): 11 s (bands at 3 k-points) and 26 s (bands at 180 k-points) on 4 vCPUs (AMD EPYC).", "Our DFT code, r²SCAN single point with band energies (4 atoms, 392 k-points, bands at 663 k-points): 16 s on 16 vCPUs (AMD EPYC).", "Our DFT code, HSE06 single point (4 atoms, 108 k-points): 21 s on 16 vCPUs (AMD EPYC).", "Our DFT code, HSE06 single point with band energies (4 atoms, 108 k-points, bands at 3 k-points): 17 s on 16 vCPUs (Intel Xeon 6975P-C).", "Our DFT code, r²SCAN single point with band energies (4 atoms, 196 k-points, bands at 4 k-points): 5 s on 4 vCPUs (Intel Xeon 6975P-C).", "Our DFT code, r²SCAN DFPT permittivity and Born charges with their ground state (4 atoms, 64 k-points): 6.3 min on 4 vCPUs (Intel Xeon Platinum 8124M).", "Our DFT code, r²SCAN DFPT Γ-point phonons with their ground state (4 atoms, 64 k-points): 31 s on one H100 GPU.", "pydefect, finite-size charge corrections, 31 runs: 2 to 3 s each on 4 vCPUs, summing to 77 s.", "Its runs, timed or not, include those on the perfect crystal, and the semilocal search for the defect's structures."]}}